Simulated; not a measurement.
{"material": "amorphous SiO₂/largely crystalline HfO₂ with an oxide layer of 75% Sr and 25% Ca", "family": "dipole layers between amorphous silica and largely crystalline hafnia", "design": {"dopant": "Sr", "codopant": "Ca", "share": 25}, "added_cations_1e14_per_cm2": {"Ca": 1.81, "Sr": 5.44}, "method": "Learned potentials made this structure. NEP89 quenched the two films, and PET-MAD relaxed them, and then, with every mass set to 25 u, melted the middle of the stack at 5000 K, held it at 3200 K for 4.5 ps, cooled it to 1400 K in 9 ps and then to 100 K, and relaxed it. r²SCAN at 500 eV (PAW, Γ point, dipole correction) then relaxed it for up to 12 steps, towards 0.12 eV/Å. Atoms tagged 0 stayed where the potentials put them, and those tagged 2 moved as one body. The undoped stacks' and crystalline oxides' values were calculated beforehand in the DFT code, with the same PAW files. A threshold shift is the vacuum step of a blank, which is the same stack with a layer of HfO₂, less this stack's.", "check_against_measurements": "This method missed its check: for six elements, differences between mean shifts were 0.32 V off, where 0.25 was allowed and predicting no change gives 0.44. That supports a large change's direction, and not its size. The other quantities are unchecked. No measured shift was compared for Ca. Measured with Sr alone, in other stacks: the most negative of five caps of unknown dose (Kirsch et al., Applied Physics Letters, 2008), whose shifts were 0.25 to 0.6 V in size (Sivasubramani et al., VLSI Symposium 2007).", "limits": "There is no silicon channel, gate metal or fixed charge, and the layer was put at the interface by hand. The potentials have no explicit long-range electrostatics. PET-MAD's energies favour large dipoles more than r²SCAN's do, so it probably exaggerates differences between layers. The slab's free faces can set its gap. The melt's height is fixed by an assumed volume for each oxide, which the added thickness mostly repeats.", "note": "This is one small glass. Its step scatters from glass to glass by 0.6 to 1.2 V, depending on the layer, so only the mean of many is a prediction. A state's shares are as the DFT code divides it among the atoms, and another division would give other shares.", "zero_of_the_shifts": "The blank only adds HfO₂ to HfO₂, which should shift nothing, yet its vacuum step lies 0.26 ± 0.05 V from that of the stack with no layer, for an unknown cause. So the zero of these shifts is unsure by about that much, and those from the blank were mostly more negative than the measured ones.", "threshold_shift_of_all_cells_V": {"mean": -1.085, "standard_error": 0.088, "cells": 127, "mean_from_the_stack_with_no_layer": -0.816}, "r2SCAN": {"vacuum_step_hafnia_less_silica_eV": -0.552, "slab_gap_eV": 3.952, "highest_filled_state_shares": {"Si": 0.0, "O": 0.95, "Hf": 0.05, "Ca": 0.0, "Sr": 0.0}, "lowest_empty_state_shares": {"Si": 0.03, "O": 0.55, "Hf": 0.21, "Ca": 0.02, "Sr": 0.18}, "threshold_shift_V": -1.36, "largest_force_left_eV_per_angstrom": 0.113, "dopants": {"Ca": {"effective_coordination_number": 5.18, "oxygen_bond_angstrom": 2.339, "share_of_its_oxygens_on_Si": 0.58, "share_of_its_oxygens_on_Hf": 0.5}, "Sr": {"effective_coordination_number": 5.65, "oxygen_bond_angstrom": 2.525, "share_of_its_oxygens_on_Si": 0.5, "share_of_its_oxygens_on_Hf": 0.59}}, "Si_O_Si_bridges": 44, "oxygens_on_one_Si": 9, "O_O_bonds": 0}, "structure_from_the_learned_potentials": {"cell_angstrom": [10.5, 10.5, 29.0], "elements": "Si Si O O O O Si Si O Si Si Si O O Si O O O O O Si Si Si O Si Si O O Si Si O Si O O O O O Si Si O O O O O O O O O O O Si O Si O O O Si O O O Si O O O O O O O O Si Si O O O O O O O O Hf Hf O Hf Hf O O Hf O O Hf Hf O O O Hf O O O O O O O Hf O O Hf Hf Hf Hf O O Hf Hf O O O Hf Hf O O O O O O Hf O O Hf Hf O O O O Hf O O Hf O O O Hf O Hf O Ca O Ca Sr Sr O O O Sr O Sr Sr Sr O O O", "tags": "0101000101110111110101010110000011101111000110111011010110100001100110101222221122222221122112121212111111122221122122211121221212122111112211111111111111111111", "positions_angstrom": [[0.085, 1.847, 6.288], [1.044, 8.205, 9.352], [5.733, 1.923, 8.95], [1.615, 4.374, 11.301], [9.48, 2.924, 5.656], [9.494, 8.159, 6.228], [8.336, 3.964, 6.283], [0.868, 9.476, 11.968], [6.788, 7.422, 5.998], [3.163, 3.747, 11.197], [6.941, 1.926, 10.074], [2.084, 1.632, 12.676], [6.843, 3.628, 5.709], [1.632, 8.091, 15.305], [5.777, 7.983, 11.03], [4.131, 4.43, 12.213], [5.453, 6.978, 12.277], [0.998, 8.072, 12.835], [8.656, 5.58, 6.179], [7.53, 7.126, 14.033], [0.212, 9.227, 6.579], [0.212, 3.6, 11.449], [4.4, 2.756, 8.555], [9.371, 4.196, 12.223], [8.275, 7.118, 6.66], [8.543, 7.183, 9.811], [1.626, 9.076, 10.582], [4.267, 8.167, 5.216], [3.259, 9.254, 5.966], [3.869, 7.798, 8.335], [1.657, 8.867, 5.855], [5.261, 3.991, 5.97], [5.644, 0.697, 13.801], [8.342, 5.663, 10.308], [3.021, 2.099, 11.465], [4.216, 2.88, 5.345], [5.384, 9.394, 11.801], [6.349, 10.459, 12.578], [6.128, 6.23, 13.662], [3.633, 3.633, 9.655], [1.594, 2.156, 5.738], [10.28, 0.24, 6.092], [2.362, 7.375, 8.763], [4.822, 7.871, 9.705], [1.964, 0.005, 12.766], [8.092, 7.309, 8.28], [8.333, 1.569, 9.338], [2.737, 2.267, 13.999], [7.135, 3.406, 10.73], [3.715, 9.208, 7.537], [7.937, 4.611, 11.433], [7.379, 8.008, 10.64], [5.203, 6.975, 5.895], [7.05, 5.109, 12.654], [8.313, 3.641, 7.864], [9.982, 10.16, 11.938], [7.956, 8.621, 14.503], [0.012, 2.103, 7.889], [10.167, 7.456, 9.905], [4.516, 6.73, 7.335], [3.172, 1.799, 6.016], [5.078, 5.465, 5.27], [3.427, 1.845, 7.626], [0.152, 6.107, 14.601], [10.097, 3.424, 9.978], [3.462, 0.288, 5.459], [4.916, 3.97, 7.582], [7.628, 9.676, 13.267], [6.803, 0.986, 11.395], [9.313, 2.744, 8.757], [0.444, 7.642, 14.318], [0.502, 9.185, 8.197], [9.987, 7.719, 18.291], [4.296, 4.266, 21.971], [1.819, 2.511, 23.729], [4.628, 6.016, 23.783], [9.878, 2.508, 23.783], [1.819, 6.013, 23.729], [5.149, 7.259, 17.757], [9.441, 5.716, 18.32], [3.185, 9.513, 22.256], [7.068, 9.514, 23.727], [5.773, 7.762, 23.357], [0.522, 4.258, 23.358], [4.296, 0.764, 21.972], [1.768, 7.763, 21.77], [0.521, 7.759, 23.357], [4.177, 0.797, 18.807], [9.437, 0.92, 17.618], [0.524, 0.759, 23.358], [8.436, 9.512, 22.256], [9.071, 2.988, 15.294], [5.816, 4.404, 17.945], [9.548, 0.76, 21.971], [4.298, 2.898, 18.304], [7.018, 7.759, 21.77], [2.049, 1.686, 17.718], [1.819, 9.511, 23.729], [8.415, 9.774, 20.181], [7.07, 6.014, 23.73], [6.357, 4.909, 14.848], [3.232, 6.174, 20.191], [7.205, 3.936, 19.521], [8.592, 3.787, 18.061], [5.676, 2.634, 19.79], [1.018, 7.911, 19.706], [1.571, 4.129, 19.574], [3.184, 6.015, 22.256], [5.771, 0.762, 23.358], [4.627, 9.512, 23.782], [7.066, 2.511, 23.728], [2.697, 1.374, 15.834], [9.465, 0.844, 19.566], [9.879, 6.01, 23.78], [1.768, 4.262, 21.773], [2.294, 7.804, 18.231], [8.435, 2.509, 22.257], [8.435, 6.01, 22.255], [4.625, 2.515, 23.784], [5.55, 9.072, 19.851], [3.021, 2.667, 20.143], [0.654, 1.266, 15.561], [9.546, 4.258, 21.972], [8.28, 2.366, 20.211], [3.185, 2.514, 22.256], [7.018, 0.761, 21.771], [0.505, 2.338, 19.647], [5.77, 4.263, 23.359], [10.089, 2.641, 16.874], [7.015, 4.264, 21.773], [8.161, 5.748, 19.896], [1.768, 0.764, 21.771], [9.546, 7.761, 21.968], [4.083, 7.791, 19.378], [5.015, 6.834, 14.811], [0.488, 5.872, 19.781], [5.968, 0.513, 19.838], [2.979, 4.376, 18.152], [4.297, 7.764, 21.969], [9.878, 9.51, 23.782], [2.237, 0.814, 19.564], [0.457, 4.485, 17.532], [6.069, 5.9, 16.62], [6.86, 0.438, 18.174], [5.718, 0.248, 16.247], [3.526, 10.175, 15.724], [8.732, 5.014, 14.528], [5.138, 3.066, 13.807], [2.155, 6.005, 16.488], [4.462, 2.352, 16.332], [7.951, 6.294, 16.943], [9.618, 8.638, 14.659], [9.421, 1.033, 13.808], [0.589, 10.014, 19.365], [3.604, 8.646, 13.845], [0.464, 9.566, 16.846], [7.489, 8.493, 18.362], [0.573, 2.275, 12.368], [7.312, 9.145, 15.851], [2.88, 9.359, 20.173]]}, "structure_after_r2SCAN": {"cell_angstrom": [10.5, 10.5, 29.0], "elements": "Si Si O O O O Si Si O Si Si Si O O Si O O O O O Si Si Si O Si Si O O Si Si O Si O O O O O Si Si O O O O O O O O O O O Si O Si O O O Si O O O Si O O O O O O O O Si Si O O O O O O O O Hf Hf O Hf Hf O O Hf O O Hf Hf O O O Hf O O O O O O O Hf O O Hf Hf Hf Hf O O Hf Hf O O O Hf Hf O O O O O O Hf O O Hf Hf O O O O Hf O O Hf O O O Hf O Hf O Ca O Ca Sr Sr O O O Sr O Sr Sr Sr O O O", "tags": "0101000101110111110101010110000011101111000110111011010110100001100110101222221122222221122112121212111111122221122122211121221212122111112211111111111111111111", "positions_angstrom": [[0.085, 1.847, 6.288], [1.044, 8.202, 9.346], [5.733, 1.923, 8.95], [1.588, 4.378, 11.308], [9.48, 2.924, 5.656], [9.494, 8.159, 6.228], [8.336, 3.964, 6.283], [0.737, 9.481, 11.901], [6.788, 7.422, 5.998], [3.126, 3.727, 11.194], [6.927, 1.957, 10.083], [1.967, 1.615, 12.618], [6.843, 3.628, 5.709], [1.427, 8.089, 15.225], [5.76, 7.992, 10.984], [4.092, 4.39, 12.226], [5.356, 6.981, 12.19], [0.784, 8.072, 12.758], [8.656, 5.58, 6.179], [7.341, 7.154, 13.99], [0.212, 9.227, 6.579], [0.164, 3.634, 11.421], [4.4, 2.756, 8.555], [9.316, 4.197, 12.202], [8.275, 7.118, 6.66], [8.539, 7.204, 9.81], [1.601, 9.083, 10.575], [4.267, 8.167, 5.216], [3.259, 9.254, 5.966], [3.869, 7.798, 8.335], [1.657, 8.867, 5.855], [5.261, 3.991, 5.97], [5.389, 0.619, 13.742], [8.341, 5.69, 10.303], [2.955, 2.08, 11.446], [4.216, 2.88, 5.345], [5.324, 9.42, 11.677], [6.206, 10.475, 12.536], [5.969, 6.225, 13.587], [3.632, 3.622, 9.662], [1.594, 2.156, 5.738], [10.28, 0.24, 6.092], [2.362, 7.375, 8.763], [4.834, 7.867, 9.656], [1.821, -0.004, 12.734], [8.092, 7.309, 8.28], [8.337, 1.584, 9.381], [2.552, 2.265, 13.96], [7.11, 3.452, 10.682], [3.715, 9.208, 7.537], [7.896, 4.646, 11.416], [7.37, 8.028, 10.631], [5.203, 6.975, 5.895], [6.991, 5.158, 12.607], [8.313, 3.641, 7.864], [9.864, 10.182, 11.79], [7.762, 8.642, 14.469], [0.012, 2.103, 7.889], [10.164, 7.458, 9.892], [4.516, 6.73, 7.335], [3.172, 1.799, 6.016], [5.078, 5.465, 5.27], [3.427, 1.845, 7.626], [-0.066, 6.113, 14.521], [10.088, 3.498, 9.932], [3.462, 0.288, 5.459], [4.916, 3.97, 7.582], [7.486, 9.715, 13.233], [6.74, 1.073, 11.445], [9.313, 2.744, 8.757], [0.236, 7.647, 14.242], [0.502, 9.185, 8.197], [9.678, 7.673, 18.2], [3.921, 4.23, 21.886], [1.444, 2.475, 23.644], [4.253, 5.98, 23.698], [9.503, 2.473, 23.698], [1.444, 5.977, 23.644], [4.825, 7.184, 17.664], [9.125, 5.67, 18.248], [2.81, 9.477, 22.171], [6.693, 9.478, 23.642], [5.398, 7.726, 23.272], [0.147, 4.222, 23.273], [3.921, 0.728, 21.887], [1.393, 7.728, 21.685], [0.146, 7.723, 23.272], [3.852, 0.772, 18.746], [9.159, 0.865, 17.517], [0.149, 0.723, 23.274], [8.061, 9.476, 22.171], [8.752, 2.946, 15.204], [5.506, 4.356, 17.851], [9.173, 0.724, 21.886], [3.977, 2.87, 18.258], [6.643, 7.723, 21.685], [1.709, 1.595, 17.638], [1.444, 9.475, 23.644], [8.044, 9.749, 20.094], [6.695, 5.978, 23.645], [6.152, 4.899, 14.752], [2.837, 6.179, 20.094], [6.876, 3.896, 19.437], [8.285, 3.738, 17.987], [5.339, 2.608, 19.738], [0.708, 7.855, 19.624], [1.223, 4.078, 19.492], [2.81, 5.979, 22.171], [5.396, 0.726, 23.273], [4.252, 9.476, 23.698], [6.691, 2.475, 23.643], [2.422, 1.341, 15.776], [9.115, 0.8, 19.47], [9.504, 5.974, 23.696], [1.393, 4.226, 21.688], [1.976, 7.802, 18.123], [8.06, 2.473, 22.172], [8.06, 5.974, 22.17], [4.25, 2.48, 23.699], [5.218, 9.049, 19.714], [2.67, 2.629, 20.057], [0.383, 1.27, 15.439], [9.171, 4.222, 21.887], [7.93, 2.319, 20.124], [2.81, 2.478, 22.171], [6.643, 0.725, 21.686], [0.16, 2.296, 19.547], [5.395, 4.227, 23.274], [9.779, 2.596, 16.785], [6.64, 4.228, 21.688], [7.801, 5.719, 19.79], [1.393, 0.728, 21.686], [9.171, 7.725, 21.884], [3.755, 7.762, 19.278], [4.822, 6.827, 14.707], [0.145, 5.819, 19.694], [5.653, 0.489, 19.762], [2.641, 4.327, 18.078], [3.922, 7.728, 21.884], [9.503, 9.474, 23.698], [1.9, 0.763, 19.494], [0.132, 4.45, 17.402], [5.785, 5.856, 16.534], [6.579, 0.458, 18.112], [5.464, 0.231, 16.203], [3.272, 10.157, 15.688], [8.519, 5.026, 14.531], [4.957, 3.002, 13.869], [1.869, 6.002, 16.428], [4.167, 2.328, 16.282], [7.661, 6.256, 16.846], [9.421, 8.644, 14.613], [9.244, 1.091, 13.628], [0.242, 9.96, 19.312], [3.431, 8.66, 13.82], [0.205, 9.54, 16.782], [7.181, 8.444, 18.289], [0.48, 2.26, 12.265], [7.077, 9.154, 15.799], [2.546, 9.312, 20.083]]}, "run_times": ["melt and quench of 2 cells with the learned potential PET-MAD, 64 runs (160 atoms): 2,532 to 5,174 s each on 4 vCPUs (AMD EPYC, Intel Xeon).", "r²SCAN relaxation, 127 runs (160 atoms): 103 to 1,049 s each on 16 vCPUs (AMD EPYC, Intel Xeon).", "HSE06 single point, 4 runs (160 atoms): 415 to 643 s each on 16 vCPUs (AMD EPYC)."]}